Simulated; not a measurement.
{"step": "CH3C(O)NCH2* + O* → CH3C(O)NCH* + OH*", "face": "Rh(111)", "about": "Part of a network of reactions for the thermal atomic layer deposition of Rh on itself. The slab was cut from the crystal at rev-vdW-DF2's lattice (a = 3.811 Å), and is 6.6 Å thick, with its lowest 50% of atoms held. In rev-vdW-DF2's tests of this slab with Cl, CO and an adatom, a finer k-mesh than the energies' moved an energy of adsorption by up to 0.01 eV (0.6%), a wider cell (where the site was the same) by 0.04 eV (2.1%), and more held layers by 0.06 eV (3.0%), where the percentages are of those energies' mean size. The clean slab has no moment in rev-vdW-DF2, but r²SCAN+rVV10 has a magnetic state that is 3 meV an atom lower, which isn't used.", "method": "Plane-wave PAW DFT in our DFT code. rev-vdW-DF2 made the structures and vibrations, from starts that learned potentials proposed, and r²SCAN+rVV10, optB88-vdW and RPBE are single points on those structures. optB88-vdW is close kin to rev-vdW-DF2, so their agreement shows little, and RPBE has no dispersion, so it binds large fragments too weakly. A star marks what is adsorbed. Each fragment is alone in its cell on a clean face, where a film that grows is crowded and rough. Energies are electronic, with no zero-point energy unless they say so. The slab is Rh64, with its lowest 32 atoms held, in a cell of 1.01 nm² by 25 Å, with a dipole correction. Its k-mesh is 2×2 shifted for structures and 3×3 shifted for energies, which are extrapolated from a Gaussian smearing of 0.2 eV. Each energy had a search for lower electronic states. rev-vdW-DF2's also tested for a magnet, and the other methods have spin only where it found one. Wavenumbers are with the slab held still, so by the reduced mass the stretch of a bond to one of its atoms is too low, by up to about half where that atom is much the lighter. Reactants and products are each at their lowest found, and apart, from runs that aren't among those timed here. Atoms count as bonded within 1.22 times the sum of their covalent radii plus 0.1 Å, and hollows of different stacking aren't told apart.", "search": "The learned potential PET-MAD began 18 scans and 40 guesses with the bonds half made, and refined the lowest, which it also tried at 24 other places. Another learned potential climbed from 32 copies of the lowest tops. DFT tried 4 of the lowest paths, and a lower one may exist. Moves between sites and conformers are taken to be faster than the step. One calculator jumped between all these structures, which is the likely cause of any warning on its trajectory's energy.", "known_errors": ["Against 15 barriers of small molecules on Ru, Rh, Ir and NiAl, derived from measurements (three are those of functionals that match molecular beams, one of them RPBE), the mean absolute error was 0.41 eV (46% of the mean size) in rev-vdW-DF2, 0.50 (55%) in r²SCAN+rVV10, 0.35 (39%) in optB88-vdW and 0.16 (18%) in RPBE. On average rev-vdW-DF2 put the 7 from the gas 0.56 eV (77%) too low, the 5 splittings on the surface 0.29 eV (31%) too low and the 3 recombinations 0.28 eV (22%) too high. In rev-vdW-DF2, 29 differences between them of over 0.2 eV (0.87 on average) were 58% off, and 86% had the right sign. So rev-vdW-DF2 missed our pass mark (0.2 eV and 25%, with differences under 50% off and 85% right in sign). RPBE met it. Trends between faces are barely tested. No measured case had a halogen, a precursor or a large ligand, or was on Mo or a silicide.", "A random 162 steps were searched again on PET-MAD alone, about three times as hard and from another seed. In rev-vdW-DF2 its top was over 0.1 eV lower (about 14% of a typical barrier) in 24, and that much higher in 11. Only 10 of the lower ones were converged saddles that lead to the products, and those were at most 0.5 eV lower.", "As a test of the program alone, VASP made r²SCAN+rVV10 single points on the same structures for 1099 steps of smaller fragments without spin. Its barriers differed from our DFT code's by a mean 0.004 eV (0.6% of their mean size), and by at most 0.03."], "outcome": "The top is a saddle that was converged on DFT's forces, with a negative curvature along its mode. DFT relaxations from its two sides gave the structures before and after it. Those could stop at 0.05 eV/Å, so either may be a shelf and no true minimum.", "top_above_the_reactants_eV": {"rev-vdW-DF2": 1.52, "r²SCAN+rVV10": 1.64, "optB88-vdW": 1.54, "RPBE": 1.49, "range": "0.15 eV, 10% of their mean size (0.12 eV without RPBE)"}, "reaction_energy_eV": {"rev-vdW-DF2": 0.38, "r²SCAN+rVV10": 0.3, "optB88-vdW": 0.45, "RPBE": 0.45, "range": "0.15 eV, 38% of their mean size (0.15 eV without RPBE)", "signs": "agree"}, "rates": {"about": "By transition-state theory, at kT/h over the highest in free energy of the top and the two sides, with no tunnelling, diffusion or count of equivalent paths. Where two fragments meet, a constant is per site, and is to be multiplied by both coverages. The adsorbate's atoms vibrate harmonically on a rigid slab, with imaginary modes and those under 50 cm⁻¹ raised to that, which understates the entropy of what is loosely bound.", "°C": [200, 300, 400], "forward": {"rev-vdW-DF2_zero_point_change_to_the_top_eV": -0.17, "rev-vdW-DF2_prefactor_over_the_top_at_300_°C_per_s": "1.6e+13", "log10_rate_constant_per_s": {"rev-vdW-DF2": [-1.2, 1.4, 3.2], "r²SCAN+rVV10": [-2.5, 0.3, 2.3], "optB88-vdW": [-1.5, 1.2, 3.0], "RPBE": [-0.9, 1.6, 3.4], "range": [1.6, 1.3, 1.1], "range_without_RPBE": [1.3, 1.1, 0.9]}}, "backward": {"rev-vdW-DF2_zero_point_change_to_the_top_eV": -0.12, "rev-vdW-DF2_prefactor_over_the_top_at_300_°C_per_s": "5.8e+12", "log10_rate_constant_per_s": {"rev-vdW-DF2": [1.9, 3.8, 5.1], "r²SCAN+rVV10": [-0.2, 2.1, 3.7], "optB88-vdW": [2.4, 4.2, 5.5], "RPBE": [3.0, 4.7, 5.9], "range": [3.2, 2.6, 2.2], "range_without_RPBE": [2.6, 2.1, 1.8]}}}, "in_rev-vdW-DF2": {"apart": {"CH3C(O)NCH2*": "C to 1 Rh; N to 2 Rh; O to 1 Rh", "O*": "O to 3 Rh", "CH3C(O)NCH*": "C to 2 Rh; N to 2 Rh; O to 1 Rh", "OH*": "O to 3 Rh"}, "along_the_path": {"before": {"eV_against_the_top_on_the_structures_mesh": -1.43, "parting_C1–H2_Å": 1.1, "forming_H2–O11_Å": 2.93, "bonded": "C to 1 Rh; N to 2 Rh; O to 1 Rh; O to 3 Rh"}, "top": {"eV_against_the_top_on_the_structures_mesh": 0.0, "parting_C1–H2_Å": 1.41, "forming_H2–O11_Å": 1.24, "bonded": "C to 1 Rh; N to 1 Rh; O to 1 Rh; O to 2 Rh"}, "after": {"eV_against_the_top_on_the_structures_mesh": -0.96, "parting_C1–H2_Å": 2.76, "forming_H2–O11_Å": 0.98, "bonded": "C to 2 Rh; N to 2 Rh; O to 1 Rh; O to 2 Rh"}}, "at_the_top": {"bonds_to_the_slab_Å": {"C1–Rh(s)": [2.04], "N4–Rh(s)": [2.04], "O10–Rh(s)": [2.14], "O11–Rh(s)": [2.02, 2.04]}, "own_bonds_Å": {"C1–N4": 1.38, "N4–C5": 1.37, "C5–C6": 1.5, "C5–O10": 1.27, "H2–O11": 1.24}, "bader_charge_e": -0.99, "bader_charges_e": {"C1": 0.18, "N4": -1.1, "C5": 1.24, "C6": 0.02, "O10": -1.07, "O11": -0.83}, "work_function_eV": {"clean": 5.43, "with_it": 4.61}, "d_band_centre_of_the_bonded_atoms_when_clean_eV": -1.77, "largest_move_of_a_slab_atom_Å": 0.13, "wavenumbers_cm-1": "1591i 51 111 117 135 191 221 267 279 300 442 474 519 528 581 635 720 838 978 1000 1097 1149 1177 1259 1302 1341 1400 1423 1460 2942 2956 3015 3067", "structure_Å": "C1 0.00 0.00 1.98; H2 -0.34 1.37 1.94; H3 -0.56 -0.54 2.77; N4 1.34 -0.32 1.87; C5 2.03 -1.21 2.65; C6 1.57 -1.50 4.04; H7 1.23 -0.59 4.55; H8 2.38 -1.97 4.60; H9 0.72 -2.21 4.00; O10 3.06 -1.81 2.20; O11 -0.56 2.54 1.61; Rh(s) -0.66 0.11 0.06; Rh(s) 2.06 0.21 0.04; Rh(s) 3.39 -2.11 0.11; Rh(s) -1.96 2.53 0.12; Rh(s) 0.70 2.61 0.04"}}, "run_times": ["a search for a fragment's poses with the learned potential PET-MAD (74 atoms): 647 s on 16 vCPUs (Intel Xeon).", "a search for a step's saddles with the learned potential PET-MAD (75 atoms): 1,257 s on 16 vCPUs (Intel Xeon).", "rev-vdW-DF2 search for a saddle and its ends in our DFT code, with the learned potential PET-MAD choosing the steps, 2 runs (75 atoms): 514 to 805 s each on 16 vCPUs (AMD EPYC).", "rev-vdW-DF2 relaxation of a slab in our DFT code (64 atoms): 27 s on 16 vCPUs (AMD EPYC).", "rev-vdW-DF2 single point on a slab in our DFT code, with a search for lower electronic states, 3 runs (64 to 75 atoms): 18 to 830 s each on 16 vCPUs (AMD EPYC, Intel Xeon).", "r²SCAN+rVV10 single point on a slab in our DFT code, with a search for lower electronic states, 2 runs (64 to 75 atoms): 101 to 194 s each on 16 vCPUs (AMD EPYC).", "optB88-vdW single point on a slab in our DFT code, with a search for lower electronic states, 2 runs (64 to 75 atoms): 40 to 104 s each on 16 vCPUs (AMD EPYC, Intel Xeon).", "RPBE single point on a slab in our DFT code, with a search for lower electronic states, 2 runs (64 to 75 atoms): 29 to 164 s each on 16 vCPUs (AMD EPYC, Intel Xeon).", "searches for saddles and their ends with a learned potential, and not DFT (75 atoms): 5 s on one shared H100.", "rev-vdW-DF2 force constants of an adsorbate by finite differences in our DFT code, 2 runs (75 atoms): 406 to 1,754 s each on 16 vCPUs (AMD EPYC, Intel Xeon)."]}